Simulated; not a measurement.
{"formula": "LiGa(NH2)4", "space_group": "P2_1/c", "property": "orbital make-up of the electronic states", "method": {"name": "r²SCAN+rVV10, with Löwdin's projections of the states", "program": "our DFT code", "known_error": "In our tests on 61 crystals, our DFT code and VASP agreed within 0.05 eV on a centre and 1 point on a share nine times in ten, but another choice of orbitals often changes a share by 10 to 60% of itself, and typically moves a centre by 0.1 eV, or by 0.3 for an early metal's d and 0.7 for a metal's p."}, "notes": ["Our DFT code projects the states on free atoms' orbitals, made orthogonal by Löwdin's method, and our own script averages over energy, so counts and shares are approximate.", "A shell's centre is the mean energy of the middle 80% of its filled states, over all its element's atoms, and its marks are the means around their 10% and 90% points. Its count includes its share of the bonds, so a formally empty shell has one too.", "What a shell has below the lowest energy that is counted, as in the 2s bands of N, O and F, is left out, so its count can be short.", "Energies are from the valence-band top, and states are counted down to −12 eV, or −17 for Ga 4s. A shell may have gaps between its marks, so its centre is a mean and needn't be a level. Weight in a distant band can pull a mark far out, and the centre too.", "The shares of the highest filled and the lowest empty state are means over any states that are degenerate with them. Those within 0.3 eV can differ, since a flatter band nearby can outweigh that state.", "The remaining notes are on the crystal's structure and ground state.", "The gap in r²SCAN+rVV10 is typically 20 to 30% too narrow, by our tests."], "caution": "Some of these results are doubtful; see the notes after them.", "values": {"filled_shells": {"Ga 4s": {"electrons_per_atom": 0.8, "centre_eV": -6.94, "lower_mark_eV": -16.0, "upper_mark_eV": -5.0}, "Ga 4p": {"electrons_per_atom": 1.0, "centre_eV": -2.83, "lower_mark_eV": -5.4, "upper_mark_eV": -1.1}, "N 2p": {"electrons_per_atom": 4.4, "centre_eV": -3.06, "lower_mark_eV": -6.2, "upper_mark_eV": -0.4}, "H 1s": {"electrons_per_atom": 0.4, "centre_eV": -5.53, "lower_mark_eV": -6.5, "upper_mark_eV": -2.8}}, "shares_within_0.3_eV_of_the_valence_band_top_percent": {"N 2p": 94, "Ga 4p": 1, "the rest": 5}, "shares_within_0.3_eV_of_the_conduction_band_bottom_percent": {"H 1s": 28, "N 2p": 6, "Ga 4s": 5, "Ga 4p": 1, "the rest": 60}, "shares_of_the_highest_filled_state_percent": {"N 2p": 96, "the rest": 4}, "shares_of_the_lowest_empty_state_percent": {"H 1s": 28, "Ga 4s": 5, "N 2p": 4, "the rest": 63}}, "structure": {"cell": {"a": 5.716, "b": 12.02, "c": 8.6, "beta": 128.2}, "sites": [["Li", "4e", 0.139, 0.1776, 0.0047], ["Ga", "4e", 0.3417, 0.6612, 0.9752], ["N", "4e", 0.0096, 0.5845, 0.744], ["N", "4e", 0.1815, 0.6941, 0.453], ["N", "4e", 0.3352, 0.1671, 0.5393], ["N", "4e", 0.4967, 0.6043, 0.2314], ["H", "4e", 0.0277, 0.6792, 0.305], ["H", "4e", 0.0682, 0.5116, 0.7163], ["H", "4e", 0.1454, 0.0629, 0.739], ["H", "4e", 0.2146, 0.0954, 0.4885], ["H", "4e", 0.3351, 0.6325, 0.5041], ["H", "4e", 0.3411, 0.6179, 0.2515], ["H", "4e", 0.4787, 0.0203, 0.2632], ["H", "4e", 0.428, 0.1707, 0.6854]], "relaxed_in": "r²SCAN+rVV10", "starting_structure": "a calculated one from the Materials Project"}, "ground_state": {"method": "r²SCAN+rVV10", "program": "our DFT code", "energy_above_hull_meV_per_atom": 0, "magnetic_order": "none"}, "notes_on_the_results": {"notes": ["The rest of the states lies in shells that aren't named, such as most elements' outer s, or in no orbital, as between the atoms. At the conduction-band bottom it is so large that the named shells are a poor description. Most metals' empty p shells aren't projected on, so their neighbours' counts and shares take in part of that weight."]}, "run_times": {"this_property": ["Our DFT code, r²SCAN+rVV10 single point with density of states (56 atoms, 60 k-points, 400-point k-mesh for the density of states): 68 s on 16 vCPUs (AMD EPYC)."]}}